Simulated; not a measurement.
{"formula": "Pd5Pt6Cu", "space_group": "Immm", "property": "plasma frequency and Fermi velocity", "method": {"name": "r²SCAN", "program": "The DFT code and BoltzTraP2 26.3.1", "known_error": "In our tests on 28 metals, its plasma frequencies missed the measured ones by 13% in the median and were mostly too high, most of all in the magnets Fe and FeSn, at 1.7 and 2.6 times the measured."}, "notes": ["The sums over the Fermi surface are at 300 K, without spin–orbit coupling. The plasma frequency is Drude's, unscreened. All electrons are taken to have one mean free path λ, which isn't calculated. Correlations that make electrons heavier are left out."], "caution": "Some of these results are doubtful; see the notes after them.", "structure": {"cell": {"a": 3.889, "b": 7.85, "c": 11.647}, "sites": [["Pd", "2a", 0, 0, 0], ["Pd", "4i", 0, 0, 0.3379], ["Pd", "4j", 0.5, 0, 0.166], ["Pt", "4h", 0, 0.2459, 0.5], ["Pt", "8l", 0, 0.2522, 0.1653], ["Cu", "2d", 0.5, 0, 0.5]], "relaxed_in": "r²SCAN", "starting_structure": "a calculated one from the Alexandria database"}, "values": {"plasma_frequency_eV": 4.89, "rms_fermi_velocity_1e5_m_per_s": 3.04, "resistivity_times_mean_free_path_1e-16_ohm_m2": 7.35, "lowest_plasma_frequency_eV": 4.56, "highest_plasma_frequency_eV": 5.27, "resistivity_times_mean_free_path_along_best_axis_1e-16_ohm_m2": 6.4, "resistivity_times_mean_free_path_along_worst_axis_1e-16_ohm_m2": 8.06}, "ground_state": {"method": "r²SCAN", "program": "dft", "energy_above_hull_meV_per_atom": 13, "magnetic_order": "none"}, "notes_on_the_results": {"notes": ["The plasma frequency is 5.27 eV along a, 4.83 along c and 4.56 along b, with a root mean square of 4.89. On their own k-mesh, these sums have 1.47 states per eV and atom at the Fermi level.", "The resistivity times λ is 6.40 × 10⁻¹⁶ Ω m² along a, 7.82 along c and 8.06 along b, with a harmonic mean of 7.35.", "These figures aren't quite converged: between the two densest k-meshes that were used, the lowest, the middle and the highest plasma frequency differ by 0.14, 0.26 and 0.26 eV, and their root mean square by 5%.", "A check of the slopes at some points suggests that the interpolation makes the plasma frequency about 3% too low."]}, "run_times": {"this_property": ["r²SCAN single point with band energies, 32 runs (12 atoms, 288 k-points): from 14 s (bands at 76 k-points) to 1.8 min (bands at 700 k-points) on 16 vCPUs (Intel Xeon), summing to 30 min.", "BoltzTraP2, band interpolation and Boltzmann transport, 4 runs (12 atoms): from 6 s (12 bands, 76 irreducible k-points) to 16 s (13 bands, 1,319 irreducible k-points) on 4 vCPUs (AMD EPYC), summing to 39 s.", "BoltzTraP2, band interpolation and Boltzmann transport, 2 runs (12 atoms, 13 bands): 72 s (3,789 irreducible k-points) and 9.2 min (11,197 irreducible k-points) on 32 vCPUs.", "Together these used 14 vCPU-hours."]}}